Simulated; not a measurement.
{"formula": "Mg2VPt9", "space_group": "P4/mmm", "property": "Bader charges", "method": {"name": "r²SCAN, with Bader's analysis of the density", "program": "our DFT code", "known_error": "In our tests on over 100 crystals, our DFT code's and VASP's mean charges of an element differed by 0.01 e in the median, and by about 0.3 e at most, in perchlorates, where our DFT code's match a calculation with all the electrons."}, "notes": ["Sites are numbered by element in the order of the structure's list, and are given only where an element's atoms differ by 0.05 e or more.", "A Bader charge is not an oxidation state: in a salt it's usually smaller, and in an alloy it also counts how the atoms share the space.", "Our own script averages the atoms' charges, and gives any maximum of the density on a bond between two like atoms of a non-metal or metalloid to those atoms.", "Electrons between the atoms, as in an electride, count as an atom's unless the density has a maximum there.", "The values leave out spin–orbit coupling.", "The remaining notes are on the crystal's structure and ground state.", "A non-collinear magnetic order, of which none was calculated, may be lower.", "r²SCAN can give a metal moments that are too large, or that the real one lacks, and can choose the wrong order."], "caution": "The crystal's structure or ground state is in some doubt; see the notes after the results.", "values": {"mean_charges_e": {"Mg": 1.66, "V": 1.45, "Pt": -0.53}, "charges_of_unlike_sites_e": {"Pt1": -0.42, "Pt2": -0.56, "Pt3": -0.59, "Pt4": -0.51}, "mean_basin_volumes_Å3": {"Mg": 4.9, "V": 8.9, "Pt": 17.9}}, "structure": {"cell": {"a": 3.912, "c": 11.741}, "sites": [["Mg", "2g", 0, 0, 0.3351], ["V", "1a", 0, 0, 0], ["Pt", "1c", 0.5, 0.5, 0], ["Pt", "2e", 0, 0.5, 0.5], ["Pt", "2h", 0.5, 0.5, 0.3314], ["Pt", "4i", 0, 0.5, 0.1612]], "relaxed_in": "r²SCAN", "starting_structure": "a calculated one from the Alexandria database"}, "ground_state": {"method": "r²SCAN", "program": "our DFT code", "energy_above_hull_meV_per_atom": 0, "magnetic_order": "antiferromagnetic", "kind_of_order_is_decided_in_this_method": false}, "notes_on_the_results": {"notes": ["The remaining notes are on the crystal's structure and ground state.", "The magnetic order is undecided, since the lowest states are too close to rank with confidence."]}, "run_times": {"this_property": ["Our DFT code, r²SCAN single point with Bader charges (24 atoms, 400 k-points, spin-polarised): 2.2 min on 16 vCPUs (Intel Xeon)."]}}